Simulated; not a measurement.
{"formula": "Cr3Nb5Se20", "space_group": "Pm", "property": "magnetic moments under pressure", "method": {"name": "r²SCAN+rVV10, from cells of slightly less and more volume with the shape and atoms relaxed, at 0 K", "program": "dft", "known_error": "In our tests of r²SCAN on three strongly magnetic metals, the net moment's fall with pressure was within 12% of the measured one in two of them, but three times too small in YFe₂, and in 29 crystals whose d ln m/d ln V was 1 or more, another meta-GGA found no magnetic order in half, and typically differed by a factor of two in the rest."}, "notes": ["Its molecules, chains or layers are only weakly bound to one another, so the modulus, and any slope per GPa, is rough.", "The remaining notes are on the crystal's structure and ground state.", "Without a U, r²SCAN+rVV10 can turn an insulating sulfide or selenide with moments into a metal, as r²SCAN did GaV₄S₈ in our tests, though most such metals had no gap in HSE06 either.", "r²SCAN+rVV10 can give a metal moments that are too large, or that the real one lacks, and can choose the wrong order."], "caution": "The crystal's structure or ground state is in some doubt; see the notes after the results.", "structure": {"cell": {"a": 9.266, "b": 3.529, "c": 18.837, "beta": 90.51}, "sites": [["Cr", "1a", 0, 0, 0], ["Cr", "1a", 0.4847, 0, 0.5072], ["Cr", "1b", 0.7496, 0.5, 0.6086], ["Nb", "1a", 0.0463, 0, 0.7324], ["Nb", "1a", 0.5203, 0, 0.2472], ["Nb", "1b", 0.1919, 0.5, 0.3798], ["Nb", "1b", 0.2293, 0.5, 0.1006], ["Nb", "1b", 0.7223, 0.5, 0.8705], ["Se", "1a", 0.0371, 0, 0.1336], ["Se", "1a", 0.0252, 0, 0.3125], ["Se", "1a", 0.0115, 0, 0.4377], ["Se", "1a", 0.4373, 0, 0.1057], ["Se", "1a", 0.4033, 0, 0.3793], ["Se", "1a", 0.5498, 0, 0.8045], ["Se", "1a", 0.5444, 0, 0.9293], ["Se", "1a", 0.5641, 0, 0.6338], ["Se", "1a", 0.9345, 0, 0.8702], ["Se", "1a", 0.9433, 0, 0.5964], ["Se", "1b", 0.1966, 0.5, 0.9725], ["Se", "1b", 0.2241, 0.5, 0.6728], ["Se", "1b", 0.216, 0.5, 0.7981], ["Se", "1b", 0.2901, 0.5, 0.5169], ["Se", "1b", 0.3068, 0.5, 0.244], ["Se", "1b", 0.6698, 0.5, 0.4822], ["Se", "1b", 0.7, 0.5, 0.1895], ["Se", "1b", 0.6902, 0.5, 0.3144], ["Se", "1b", 0.8346, 0.5, 0.7363], ["Se", "1b", 0.8125, 0.5, 0.0101]], "relaxed_in": "r²SCAN+rVV10", "starting_structure": "a calculated one from the Materials Project"}, "values": {"log_moment_slope_with_log_volume": 0.24, "hydrostatic_bulk_modulus_GPa": 36.3}, "ground_state": {"method": "r²SCAN+rVV10", "program": "dft", "energy_above_hull_meV_per_atom": 11, "magnetic_order": "ferromagnetic", "kind_of_order_is_decided_in_this_method": false}, "notes_on_the_results": {"notes": ["With 2% less and more volume (steps of 0.02 in ln V), and the shape and atoms relaxed, in the same magnetic order, the pressure changes by +0.81 and −0.64 GPa, which is a bulk modulus of 36.3 GPa. Each 1% of volume changes a by 0.54%, b by 0.14% and c by 0.32%, and the angles too.", "The integral of the spin density's size, which is 0.40 μB per atom, changes by −0.50% when squeezed and by +0.44% when stretched, so d ln m/d ln V is 0.24. The net moment changes by −0.026 and +0.037 μB per formula unit.", "The remaining notes are on the crystal's structure and ground state.", "The magnetic order is undecided, since the lowest states are too close to rank with confidence."]}, "run_times": {"this_property": ["r²SCAN+rVV10 relaxation in a fixed cell, 9 runs (28 atoms, 144 k-points, spin-polarised): from 3.8 min (5 steps) to 25 min (7 steps) on 16 vCPUs, summing to 98 min."]}}